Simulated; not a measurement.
{"formula": "Sc12Ni6Ge", "space_group": "Im-3", "property": "plasma frequency and Fermi velocity", "method": {"name": "r²SCAN", "program": "The DFT code and BoltzTraP2 26.3.1", "known_error": "In our tests on 28 metals, its plasma frequencies missed the measured ones by 13% in the median and were mostly too high, most of all in the magnets Fe and FeSn, at 1.7 and 2.6 times the measured."}, "notes": ["BoltzTraP2 interpolated the bands from 647 irreducible k-points. The sums over the Fermi surface are at 300 K, without spin–orbit coupling. The plasma frequency is Drude's, unscreened. All electrons are taken to have one mean free path λ, which isn't calculated. Correlations that make electrons heavier are left out.", "These are the figures of the magnetic order that is given, and can change much with that order."], "caution": "The crystal's structure or ground state is in some doubt; see the notes after the results.", "values": {"plasma_frequency_eV": 1.58, "rms_fermi_velocity_1e5_m_per_s": 1.2, "resistivity_times_mean_free_path_1e-16_ohm_m2": 28.8, "spin_polarisation_of_current_percent": 10}, "structure": {"cell": {"a": 8.943}, "sites": [["Sc", "24g", 0, 0.1872, 0.297], ["Ni", "12e", 0.1324, 0, 0.5], ["Ge", "2a", 0, 0, 0]], "relaxed_in": "r²SCAN", "starting_structure": "a calculated one from the Alexandria database"}, "ground_state": {"method": "r²SCAN", "program": "dft", "energy_above_hull_meV_per_atom": 31, "magnetic_order": "ferromagnetic", "kind_of_order_is_decided_in_this_method": false}, "notes_on_the_results": {"notes": ["The mean plasma frequency is 1.17 eV for the majority spin and 1.06 eV for the minority spin, which add in squares. In these sums the two spins have 0.40 and 0.84 states per eV and atom, with root-mean-square velocities of 1.58 and 0.98 × 10⁵ m/s. With one relaxation time, the current's spin polarisation is 10%, in favour of the majority spin.", "The remaining notes are on the crystal's structure and ground state.", "DFT often gives a metal weak moments that the real one lacks, so this one's may not be real."]}, "run_times": {"this_property": ["r²SCAN single point with band energies, 10 runs (19 atoms, 256 k-points, spin-polarised): from 16 s (bands at 18 k-points) to 2.1 min (bands at 320 k-points) on 16 vCPUs (AMD EPYC), summing to 13 min.", "BoltzTraP2, band interpolation and Boltzmann transport, 5 runs (19 atoms): from 5 s (19 bands, 18 irreducible k-points) to 10 s (20 bands, 647 irreducible k-points) on 4 vCPUs (Intel Xeon), summing to 34 s.", "Together these used 3.6 vCPU-hours."]}}